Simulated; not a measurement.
{"formula": "In3Sn4Te8", "space_group": "C2/m", "property": "orbital make-up of the electronic states", "method": {"name": "r²SCAN+rVV10, with Löwdin's projections of the states", "program": "our DFT code", "known_error": "In our tests on 61 crystals, our DFT code and VASP agreed within 0.05 eV on a centre and 1 point on a share nine times in ten, but another choice of orbitals often changes a share by 10 to 60% of itself, and typically moves a centre by 0.1 eV, or by 0.3 for an early metal's d and 0.7 for a metal's p."}, "notes": ["Our DFT code projects the states on free atoms' orbitals, made orthogonal by Löwdin's method, and our own script averages over energy, so counts and shares are approximate.", "A shell's centre is the mean energy of the middle 80% of its filled states, over all its element's atoms, and its marks are the means around their 10% and 90% points. Its count includes its share of the bonds, so a formally empty shell has one too.", "Energies are from the Fermi level, and states are counted down to −17 eV. A shell may have gaps between its marks, so its centre is a mean and needn't be a level. Weight in a distant band can pull a mark far out, and the centre too.", "Densities of states are of both spins, and are converged to about 5%, except beside narrow peaks and in dips. Those at the Fermi level are averaged over about 0.1 eV, so beside a steep edge they take in its tail.", "The rest of the states lies in shells that aren't named, such as most elements' outer s, or in no orbital, as between the atoms.", "These states are calculated without spin–orbit coupling, which would split In 5p, Sn 5p and Te 5p."], "structure": {"cell": {"a": 12.295, "b": 12.337, "c": 8.703, "beta": 134.82}, "sites": [["In", "2a", 0, 0, 0], ["In", "4f", 0.25, 0.25, 0.5], ["Sn", "2b", 0, 0.5, 0], ["Sn", "2c", 0, 0, 0.5], ["Sn", "4e", 0.25, 0.25, 0], ["Te", "4g", 0, 0.2485, 0], ["Te", "4h", 0, 0.2535, 0.5], ["Te", "4i", 0.2512, 0, 0.0066], ["Te", "4i", 0.2517, 0, 0.4956]], "relaxed_in": "r²SCAN+rVV10", "starting_structure": "a calculated one from the Alexandria database"}, "values": {"filled_shells": {"In 5s": {"electrons_per_atom": 1.4, "centre_eV": -5.12, "lower_mark_eV": -9.2, "upper_mark_eV": -1.0}, "In 5p": {"electrons_per_atom": 1.6, "centre_eV": null, "lower_mark_eV": null, "upper_mark_eV": -1.3}, "Sn 5s": {"electrons_per_atom": 1.8, "centre_eV": -6.3, "lower_mark_eV": -9.8, "upper_mark_eV": -0.9}, "Sn 5p": {"electrons_per_atom": 2.0, "centre_eV": null, "lower_mark_eV": null, "upper_mark_eV": -1.3}, "Te 5s": {"electrons_per_atom": 1.7, "centre_eV": -11.37, "lower_mark_eV": -12.4, "upper_mark_eV": -7.3}, "Te 5p": {"electrons_per_atom": 4.3, "centre_eV": -2.9, "lower_mark_eV": -6.2, "upper_mark_eV": -1.0}}, "states_at_the_fermi_level_per_eV_per_atom": 0.35, "mean_states_per_eV_per_atom_in_ranges_from_the_fermi_level": {"−1.5 to 0 eV": 0.44, "−0.3 to 0 eV": 0.38, "0 to 0.3 eV": 0.35, "0 to 1.5 eV": 0.26}, "shares_at_the_fermi_level_percent": {"Te 5p": 51, "Sn 5s": 14, "In 5s": 13, "Sn 5p": 11, "In 5p": 6, "Te 5s": 2, "the rest": 3}, "states_at_the_fermi_level_per_eV_per_atom_of_its_element": {"In 5s": 0.23, "In 5p": 0.11, "Sn 5s": 0.19, "Sn 5p": 0.15, "Te 5s": 0.014, "Te 5p": 0.34}}, "ground_state": {"method": "r²SCAN+rVV10", "program": "our DFT code", "energy_above_hull_meV_per_atom": 45, "magnetic_order": "none"}, "notes_on_the_results": {"notes": ["Part of In 5p lies far down, among the s bands, which pull its lower mark down to −11.9 eV, and can pull its centre too, which comes out at −5.06 eV, so neither is given as a value.", "Part of Sn 5p lies far down, among the s bands, which pull its lower mark down to −11.0 eV, and can pull its centre too, which comes out at −4.00 eV, so neither is given as a value.", "Within 1.5 eV of the Fermi level the density of states, per eV and atom and averaged over about 0.1 eV, is highest (0.67) at the lower end of that range. Within 1.5 eV of the Fermi level it is lowest (0.050) at +1.10 eV."]}, "run_times": {"this_property": ["Our DFT code, r²SCAN+rVV10 single point with density of states (15 atoms, 150 k-points, 891-point k-mesh for the density of states): 2.7 min on 16 vCPUs (Intel Xeon)."]}}